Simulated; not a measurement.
{"formula": "C10H9NO6Zn", "space_group": "P-1", "property": "Bader charges", "method": {"name": "r²SCAN+rVV10, with Bader's analysis of the density", "program": "our DFT code", "known_error": "In our tests on over 100 crystals, our DFT code's and VASP's mean charges of an element differed by 0.01 e in the median, and by about 0.3 e at most, in perchlorates, where our DFT code's match a calculation with all the electrons."}, "notes": ["Sites are numbered by element in the order of the structure's list, and are given only where an element's atoms differ by 0.05 e or more.", "A Bader charge is not an oxidation state: in a salt it's usually smaller, and in an alloy it also counts how the atoms share the space.", "Our own script averages the atoms' charges, and gives any maximum of the density on a bond between two like atoms of a non-metal or metalloid to those atoms.", "The remaining notes are on the crystal's structure and ground state.", "The gap in r²SCAN+rVV10 is typically 20 to 30% too narrow, by our tests."], "structure": {"cell": {"a": 7.648, "b": 8.916, "c": 8.891, "alpha": 115.15, "beta": 102.21, "gamma": 100.67}, "sites": [["N", "2i", 0.2437, 0.1709, 0.0915], ["H", "2i", 0.0802, 0.9418, 0.6833], ["H", "2i", 0.126, 0.1779, 0.1293], ["H", "2i", 0.127, 0.2119, 0.8806], ["H", "2i", 0.1798, 0.4804, 0.3444], ["H", "2i", 0.2296, 0.0411, 0.018], ["H", "2i", 0.2741, 0.4034, 0.0764], ["H", "2i", 0.3577, 0.4431, 0.7926], ["H", "2i", 0.366, 0.2267, 0.2034], ["H", "2i", 0.3767, 0.2568, 0.9454], ["Zn", "2i", 0.4012, 0.8927, 0.2557], ["C", "2i", 0.0303, 0.8186, 0.5633], ["C", "2i", 0.0861, 0.5589, 0.37], ["C", "2i", 0.0953, 0.4976, 0.7464], ["C", "2i", 0.1506, 0.7191, 0.5231], ["C", "2i", 0.1541, 0.2409, 0.5483], ["C", "2i", 0.1684, 0.6687, 0.9117], ["C", "2i", 0.215, 0.3974, 0.705], ["C", "2i", 0.2563, 0.2668, 0.9911], ["C", "2i", 0.2858, 0.1393, 0.5004], ["C", "2i", 0.3462, 0.782, 0.647], ["O", "2i", 0.1089, 0.7922, 0.9202], ["O", "2i", 0.2268, 0.0062, 0.3485], ["O", "2i", 0.2945, 0.6769, 0.0378], ["O", "2i", 0.409, 0.9451, 0.7626], ["O", "2i", 0.4359, 0.6771, 0.635], ["O", "2i", 0.4479, 0.1916, 0.6091]], "relaxed_in": "r²SCAN+rVV10", "starting_structure": "a measured one from the Crystallography Open Database"}, "values": {"mean_charges_e": {"N": -1.17, "H": 0.22, "Zn": 1.4, "C": 0.53, "O": -1.27}, "charges_of_unlike_sites_e": {"H1": 0.09, "H2": 0.49, "H3": 0.06, "H4": 0.09, "H5": 0.49, "H6": 0.07, "H7": 0.1, "H8": 0.54, "H9": 0.08, "C1": -0.02, "C2": -0.02, "C3": -0.01, "C4": 0.0, "C5": -0.01, "C6": 1.71, "C7": 0.0, "C8": 0.27, "C9": 1.7, "C10": 1.72}, "mean_basin_volumes_Å3": {"N": 13.3, "H": 4.9, "Zn": 10.8, "C": 8.6, "O": 16.4}}, "ground_state": {"method": "r²SCAN+rVV10", "program": "our DFT code", "energy_above_hull_meV_per_atom": 145, "magnetic_order": "none"}, "run_times": {"this_property": ["Our DFT code, r²SCAN+rVV10 single point with Bader charges (54 atoms, 96 k-points): 37 s on 16 vCPUs (AMD EPYC)."]}}